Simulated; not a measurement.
{"material": "amorphous Hf₉₁Sc₉ oxynitride with 7% N", "family": "amorphous high-κ oxides", "design": {"base": "Hf", "second": "Sc", "second_percent": 9, "third": null, "third_percent": 0, "fourth": null, "fourth_percent": 0, "nitrogen": 7}, "nominal_atomic_percent": {"Hf": 31.5, "N": 4.58, "O": 60.81, "Sc": 3.12}, "method": "One cell of this glass, which learned potentials quenched from the melt and DFT then relaxed. One cell's values scatter about the glass's. Springs kept the hot anions from pairing. So fast a quench leaves more disorder than a real glass has, and the composition may really crystallise or unmix. VASP then calculated the cells in r²SCAN+rVV10 at one k-point, without spin. A cell counts as relaxed if no force is over 0.15 eV/Å. A learned potential proposes how the ions follow a strain or a field, and directions in which it slides are pinned. That can leave one cell's modulus a fifth too high. The moduli are Voigt's averages, an upper bound. Neighbours are counted within 1.32 times the cation's usual distance to its three nearest anions, and their means are over the cations. The mean bond length averages each kind of bond's median. The formation energy is from the elements' crystals and molecules, whose runs had their own cutoff and k-meshes, with no correction. The electrons' responses are plain r²SCAN's. The spectrum is of independent electrons on a finer mesh, with the empty bands raised by HSE06's shift. Tauc's line is fitted where α is 30,000 to 200,000 per cm, and no gap is given where it ends well below the cells' lowest transitions. The index is at 633 nm, from ε∞ in a finite field, with that spectrum's dispersion.", "check_against_measurements": {"summary": "Against measurements on dense films and bulk glasses of oxides and oxynitrides, this method's mean error, and its root-mean-square error in a change, were: density 1% low and 5% (45 cases); Young's modulus 18% low and 21% (29 cases); index 1% high and 3% (34 cases); dielectric constant κ 3% low and 37% (76 cases); Tauc gap 13% low and 23% (31 cases, and 1 with no value). Over amorphous materials of all sorts, they were 1% high and 2% for 50 bond lengths, and 1% high and 13% for 53 coordination numbers. No formation energy or thermal conductivity was compared.", "properties": {"density": {"bar": "met", "least_change_taken_as_resolved": "12%"}, "Young's modulus": {"bar": "missed, with an error in a change of 21% (23% among films), against a bar of 11% and 64% for predicting no change", "least_change_taken_as_resolved": "26%"}, "refractive index": {"bar": "missed, with an error in a change of 4.1% among films, against a bar of 3.5% and 19% for predicting no change", "least_change_taken_as_resolved": "7%"}, "dielectric constant κ": {"bar": "missed, with an error in a change of 37% (45% among films), against a bar of 15% and 90% for predicting no change", "least_change_taken_as_resolved": "57%"}, "Tauc gap": {"bar": "missed, with an error in a change of 23%, against a bar of 9% and 39% for predicting no change", "least_change_taken_as_resolved": "26%"}, "mean bond length": {"bar": "missed, with an error in a change of 2.7% among films, against a bar of 2% and 22% for predicting no change", "least_change_taken_as_resolved": "4%"}, "mean coordination number": {"bar": "missed, with an error in a change of 13% (15% among films), against a bar of 10% and 69% for predicting no change", "least_change_taken_as_resolved": "17%"}}}, "atoms_in_the_cell": {"Hf": 32, "N": 5, "O": 61, "Sc": 3}, "density_g_per_cm3": 9.201, "youngs_modulus_gpa": 139.869, "mean_coordination": 6.286, "mean_bond_length_angstrom": 2.115, "formation_energy_ev_per_atom": -3.552, "static_dielectric_constant": 19.749, "refractive_index": 2.159, "tauc_gap_ev": 4.231, "bulk_modulus_gpa": 100.516, "shear_modulus_gpa": 55.15, "electronic_dielectric_constant": 4.499, "hse06_gap_between_levels_at_gamma_ev": 4.014, "failures": [], "structure_from_the_learned_potential": {"cubic_cell_side_angstrom": 10.751, "positions_angstrom": {"Hf": [[8.961, 3.566, 0.017], [3.312, 1.98, 6.003], [4.051, 3.401, 8.911], [3.749, 5.325, 4.052], [5.475, 5.476, 6.992], [0.795, 5.98, 9.491], [6.082, 3.256, 1.51], [10.392, 1.117, 2.517], [8.181, 6.806, 0.678], [6.11, 1.135, 7.672], [3.07, 10.0, 7.686], [8.803, 3.656, 6.756], [2.353, 7.322, 6.167], [2.231, 9.71, 3.676], [0.153, 1.141, 5.706], [5.404, 8.581, 6.054], [1.135, 7.064, 2.285], [0.972, 4.329, 6.589], [6.895, 5.765, 3.444], [3.638, 5.558, 0.704], [7.681, 0.355, 4.397], [5.286, 8.216, 9.249], [1.377, 3.091, 0.338], [9.561, 4.455, 3.393], [10.304, 9.266, 0.489], [6.119, 3.01, 5.132], [7.565, 0.065, 0.118], [4.11, 0.643, 10.637], [9.704, 1.279, 8.605], [5.378, 8.732, 1.675], [8.421, 8.13, 4.938], [8.394, 6.535, 8.295]], "N": [[5.696, 9.85, 0.045], [10.53, 2.534, 7.169], [7.88, 4.708, 1.834], [5.33, 3.253, 7.091], [9.354, 0.148, 1.216]], "O": [[4.518, 5.419, 8.647], [3.813, 8.023, 7.727], [10.129, 7.491, 9.313], [9.355, 1.61, 4.25], [4.232, 6.715, 5.623], [10.504, 2.163, 10.221], [7.462, 5.138, 7.21], [8.789, 6.459, 3.855], [6.304, 7.365, 7.426], [6.426, 10.127, 2.95], [3.218, 6.621, 2.568], [6.727, 7.26, 2.007], [10.048, 5.139, 7.885], [8.439, 2.924, 8.786], [2.462, 4.559, 9.952], [10.561, 10.228, 9.463], [0.661, 0.095, 3.989], [0.015, 4.623, 10.708], [1.512, 7.908, 4.313], [3.54, 9.256, 5.454], [8.384, 5.353, 10.019], [8.313, 8.882, 0.293], [7.814, 4.062, 4.653], [10.126, 4.43, 5.35], [2.633, 3.404, 7.337], [1.41, 8.81, 7.212], [1.502, 1.526, 1.733], [5.346, 1.025, 5.43], [3.819, 9.771, 2.356], [1.907, 0.55, 6.533], [5.396, 9.881, 7.782], [6.543, 2.034, 3.332], [5.618, 5.014, 4.92], [1.467, 2.715, 4.982], [2.11, 5.404, 5.201], [8.985, 9.688, 3.936], [9.825, 10.697, 6.91], [7.494, 2.145, 0.588], [7.055, 7.336, 9.696], [4.022, 3.238, 4.358], [7.598, 1.886, 6.252], [7.127, 9.708, 5.748], [4.552, 1.734, 1.617], [5.165, 4.941, 2.447], [2.794, 2.066, 10.042], [3.16, 9.928, 9.651], [3.104, 0.84, 4.096], [10.093, 3.058, 1.962], [4.968, 4.061, 0.038], [0.438, 5.402, 2.962], [2.583, 4.066, 1.842], [1.64, 6.064, 7.626], [3.978, 1.122, 7.714], [6.507, 7.518, 4.619], [4.582, 7.369, 0.236], [1.832, 6.74, 0.341], [1.083, 9.158, 1.936], [5.43, 1.706, 9.566], [10.038, 7.305, 1.307], [7.787, 0.361, 8.914], [9.121, 7.776, 6.783]], "Sc": [[2.444, 2.544, 3.175], [4.912, 0.673, 3.29], [10.367, 9.019, 7.865]]}}, "structure_relaxed_by_dft": {"cubic_cell_side_angstrom": 10.755, "positions_angstrom": {"Hf": [[8.963, 3.577, 0.013], [3.309, 1.981, 6.01], [4.051, 3.4, 8.921], [3.747, 5.326, 4.049], [5.465, 5.473, 6.996], [0.796, 5.993, 9.514], [6.075, 3.255, 1.51], [10.405, 1.109, 2.502], [8.192, 6.812, 0.672], [6.118, 1.125, 7.684], [3.073, 10.003, 7.679], [8.805, 3.661, 6.76], [2.35, 7.313, 6.181], [2.238, 9.723, 3.688], [0.147, 1.131, 5.709], [5.396, 8.581, 6.055], [1.131, 7.077, 2.302], [0.973, 4.326, 6.606], [6.903, 5.77, 3.453], [3.639, 5.558, 0.703], [7.686, 0.37, 4.395], [5.292, 8.195, 9.249], [1.378, 3.104, 0.337], [9.569, 4.444, 3.401], [10.305, 9.26, 0.478], [6.119, 3.02, 5.134], [7.548, 0.063, 0.145], [4.093, 0.638, 10.642], [9.707, 1.28, 8.624], [5.387, 8.719, 1.674], [8.413, 8.144, 4.946], [8.394, 6.525, 8.292]], "N": [[5.676, 9.835, 0.022], [10.528, 2.533, 7.173], [7.905, 4.718, 1.827], [5.325, 3.255, 7.096], [9.369, 0.161, 1.18]], "O": [[4.527, 5.424, 8.669], [3.815, 8.029, 7.708], [10.129, 7.5, 9.338], [9.36, 1.623, 4.236], [4.226, 6.717, 5.623], [10.519, 2.183, 10.222], [7.455, 5.13, 7.218], [8.799, 6.467, 3.88], [6.296, 7.351, 7.421], [6.464, 10.152, 2.894], [3.225, 6.623, 2.568], [6.74, 7.256, 2.006], [10.048, 5.136, 7.892], [8.441, 2.926, 8.79], [2.452, 4.568, 9.956], [10.577, 10.236, 9.453], [0.675, 0.116, 3.988], [0.012, 4.634, 10.715], [1.518, 7.91, 4.316], [3.542, 9.264, 5.446], [8.398, 5.36, 10.017], [8.312, 8.891, 0.311], [7.815, 4.073, 4.646], [10.138, 4.417, 5.356], [2.62, 3.387, 7.357], [1.407, 8.809, 7.204], [1.517, 1.528, 1.726], [5.35, 1.03, 5.416], [3.841, 9.753, 2.394], [1.906, 0.541, 6.521], [5.402, 9.875, 7.772], [6.54, 2.051, 3.328], [5.617, 5.014, 4.921], [1.468, 2.712, 5.007], [2.12, 5.393, 5.215], [9.012, 9.707, 3.958], [9.822, 10.703, 6.913], [7.488, 2.158, 0.582], [7.072, 7.347, 9.694], [4.015, 3.24, 4.362], [7.59, 1.89, 6.252], [7.117, 9.712, 5.725], [4.568, 1.724, 1.613], [5.175, 4.94, 2.451], [2.795, 2.076, 10.047], [3.141, 9.933, 9.646], [3.107, 0.849, 4.092], [10.125, 3.055, 1.959], [4.95, 4.051, 0.04], [0.446, 5.401, 2.969], [2.595, 4.066, 1.852], [1.633, 6.066, 7.639], [3.988, 1.109, 7.703], [6.499, 7.524, 4.608], [4.598, 7.353, 0.235], [1.837, 6.738, 0.355], [1.087, 9.18, 1.939], [5.415, 1.697, 9.563], [10.052, 7.315, 1.316], [7.779, 0.368, 8.935], [9.11, 7.78, 6.791]], "Sc": [[2.419, 2.552, 3.193], [4.921, 0.67, 3.296], [10.367, 9.022, 7.867]]}}, "run_times": ["melt and quench on the learned potential PET-MAD-S 1.6 (with VASP's single points, to correct its pressure), 6 runs (99 to 101 atoms): 5,706 to 10,586 s each on 4 vCPUs (AMD EPYC).", "r²SCAN+rVV10 relaxation in VASP, 6 runs (99 to 101 atoms): 314 to 1,493 s each on 16 vCPUs (AMD EPYC, Intel Xeon).", "r²SCAN response to a field in VASP, 4 runs (101 atoms): 1,482 to 2,258 s each on 16 vCPUs (AMD EPYC).", "r²SCAN+rVV10 force constants in VASP, 4 runs (101 atoms): 708 to 1,389 s each on 16 vCPUs (AMD EPYC, Intel Xeon).", "r²SCAN+rVV10 elastic constants in VASP, 6 runs (99 to 101 atoms): 970 to 2,225 s each on 16 vCPUs (AMD EPYC, Intel Xeon).", "HSE06 levels in VASP, 4 runs (101 atoms): 230 to 355 s each on 16 vCPUs (AMD EPYC).", "r²SCAN optical spectrum in VASP, 4 runs (101 atoms): 518 to 1,467 s each on 16 vCPUs (AMD EPYC, Intel Xeon)."]}